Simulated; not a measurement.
{"material": "monolayer α-In₂Se₃ (octahedral In down) on VTe₂", "family": "contacts to monolayer semiconductors", "design": {"channel": "octa-down-In2Se3", "contact": "VTe2", "face": null}, "system": "monolayer α-In₂Se₃ (octahedral In down) on VTe₂", "channel": "α-In₂Se₃ (octahedral In down)", "contact": "VTe₂", "contact_structure": "1T", "contact_face": "(0001)", "method": "One unstrained sheet on a slab of the contact, relaxed in r²SCAN+rVV10 by our DFT code, with 0.1 eV of Gaussian smearing, from a structure that the learned potential PET-MAD had chosen and relaxed. The free sheet's HSE06 band edges, with spin–orbit shifts from r²SCAN in VASP, are placed by the electrostatic potential at the sheet's innermost atoms. The values are the cells' weighted mean.", "check_against_measurements": {"summary": "Against published spectra of 18 monolayers on clean conductors (such as those of Bruix et al.), hole barriers were 0.20 eV off (root mean square, and 0.64 at worst), and the change from one channel to another 0.13 eV off, while three monolayer transistors' electron barriers (Xing et al. and Liu et al.) were 0.16 to 0.63 eV under the calculated ones. The change from one contact to another is much less sure: in those spectra it was 0.23 eV off, no better than predicting no change (0.20), and in devices, mostly of thicker flakes that were calculated as one sheet, it was 0.34 eV off against 0.42, a gain that rests on one laboratory's series, with only 5 of 14 large calculated changes measured at half their size or more. One more measured contact gave no result, as its relaxation didn't settle. A later comparison, with one spectrum each of MoSSe, WSSe, PtTe₂, phosphorene, arsenene and PbI₂ (such as that of Sakano et al.), was worse: their hole barriers were 0.38 eV off (0.73 for phosphorene), and a change of channel 0.41 eV, against 0.73 for predicting none. Beyond those, only the dichalcogenides of Mo and W, PtSe₂, InSe and GaSe were compared. The other properties, the metallic compounds and most of the other contacts weren't.", "properties": {"electron barrier": {"bar": "missed, with an error of 0.23 eV in a change of contact in spectra, against 0.20 for predicting no change, though it met the bar in devices and, over all the spectra, for a change of channel", "least_change_taken_as_resolved": "0.45 eV"}, "hole barrier": {"bar": "missed, with an error of 0.23 eV in a change of contact in spectra, against 0.20 for predicting no change, though it met the bar in devices and, over all the spectra, for a change of channel", "least_change_taken_as_resolved": "0.45 eV"}}, "failed": {"a barrier's change between two contacts, against spectra": "an error in a change of 0.23 eV, against a bar of 0.40 and 0.20 for predicting no change, though it beat that against devices"}}, "limits": "This is an ideal, clean and static contact to an undoped sheet, unlike a metal that is evaporated straight onto one. The free sheet's edges are moved rigidly, which leaves out the contact's screening of the gap and the mixing of their states. Barriers read from transistors can be far lower. Only pure Fe, Co and Ni have spin, and no charge density wave is looked for. The sheet can shift one thin slab's work function by up to about 0.3 eV.", "notes": ["its edges are moved with the potential at its middle, so once carriers enter a band that lies on one side, the barriers can be off by about 0.3 eV"], "definitions": "The electron barrier is the sheet's conduction edge less the Fermi level, and the hole barrier the Fermi level less its valence edge. The spacing is between the two facing planes of atoms. The work of separation parts the two without letting either relax.", "free_sheet": {"structure": "α", "lattice_A": [4.028, 4.028], "ionisation_energy_eV": 6.893, "electron_affinity_eV": 5.355}, "values": {"electron_barrier_eV": -0.135, "hole_barrier_eV": 1.673, "work_function_of_slab_underside_eV": 4.828, "vacuum_level_change_on_adding_sheet_eV": -0.876, "rigid_work_of_separation_J_per_m2": 0.267, "spacing_between_outer_planes_A": 3.561}, "cells": [{"contact_thickness": "2 layers", "contact_strains": [-0.0101, -0.0101], "area_A2": 98.35, "weight": 0.537, "values": {"electron_barrier_eV": -0.151, "hole_barrier_eV": 1.689, "work_function_of_slab_underside_eV": 4.791, "vacuum_level_change_on_adding_sheet_eV": -0.853, "rigid_work_of_separation_J_per_m2": 0.266, "spacing_between_outer_planes_A": 3.592}, "largest_force_eV_per_A": 0.01, "structure_from_learned_potential": {"cell_A": [[-2.014, 10.465, 0.0], [-8.056, -6.976, 0.0], [0.0, 0.0, 34.736]], "symbols": ["Se", "In", "Se", "In", "Se", "Se", "In", "Se", "In", "Se", "Se", "In", "Se", "In", "Se", "Se", "In", "Se", "In", "Se", "Se", "In", "Se", "In", "Se", "Se", "In", "Se", "In", "Se", "Se", "In", "Se", "In", "Se", "Te", "Te", "Te", "Te", "Te", "Te", "Te", "Te", "Te", "V", "V", "V", "V", "V", "V", "V", "V", "V", "Te", "Te", "Te", "Te", "Te", "Te", "Te", "Te", "Te", "Te", "Te", "Te", "Te", "Te", "Te", "Te", "Te", "Te", "V", "V", "V", "V", "V", "V", "V", "V", "V", "Te", "Te", "Te", "Te", "Te", "Te", "Te", "Te", "Te"], "positions_A": [[-8.066, 5.288, 27.735], [-8.059, 7.616, 26.508], [-8.065, 7.628, 23.991], [-6.062, 6.464, 22.338], [-8.072, 5.284, 21.015], [-10.075, 8.779, 27.736], [-10.075, 11.107, 26.506], [-10.076, 11.112, 23.988], [-8.061, 9.948, 22.332], [-10.076, 8.79, 20.998], [-6.042, 8.781, 27.734], [-6.044, 11.102, 26.487], [-6.032, 11.111, 23.971], [-4.038, 9.946, 22.262], [-6.072, 8.779, 20.986], [-8.053, 12.264, 27.733], [-8.061, 14.593, 26.506], [-8.06, 14.598, 23.991], [-6.038, 13.444, 22.32], [-8.045, 12.268, 21.015], [-2.018, 8.784, 27.733], [-2.022, 11.105, 26.486], [-2.03, 11.104, 23.971], [-0.005, 9.939, 22.325], [-2.01, 8.775, 20.98], [-4.033, 12.265, 27.73], [-4.035, 14.592, 26.502], [-4.028, 14.602, 23.984], [-2.023, 13.437, 22.321], [-4.028, 12.291, 20.98], [-6.044, 15.761, 27.733], [-6.044, 18.085, 26.492], [-6.049, 18.105, 23.977], [-4.033, 16.931, 22.326], [-6.058, 15.783, 21.023], [-1.345, 6.966, 17.483], [-4.027, 4.628, 17.445], [-0.667, 3.474, 17.483], [-6.724, 2.332, 17.452], [-3.366, 1.151, 17.471], [0.003, 0.003, 17.476], [-6.038, -1.164, 17.486], [-4.684, 8.129, 17.476], [-7.365, 5.814, 17.453], [-2.001, 5.024, 15.755], [-4.698, 2.69, 15.734], [-1.343, 1.539, 15.755], [-7.386, 0.372, 15.76], [-4.023, -0.794, 15.757], [-2.676, 8.519, 15.756], [-6.712, -3.104, 15.76], [-5.357, 6.196, 15.737], [-8.062, 3.874, 15.738], [-8.049, -1.56, 14.042], [-2.676, 3.088, 14.036], [-7.384, -5.039, 14.038], [-5.371, 0.756, 14.038], [-2.009, -0.399, 14.043], [-8.725, 1.926, 14.038], [-4.696, -2.718, 14.038], [-3.342, 6.58, 14.038], [-6.038, 4.255, 14.028], [-1.343, 6.976, 10.435], [-4.028, 4.651, 10.435], [-0.671, 3.488, 10.435], [-6.713, 2.326, 10.435], [-3.356, 1.163, 10.435], [0.0, 0.0, 10.435], [-6.042, -1.163, 10.435], [-4.699, 8.139, 10.435], [-7.384, 5.814, 10.435], [-2.014, 5.038, 8.72], [-4.699, 2.713, 8.72], [-1.343, 1.55, 8.72], [-7.384, 0.388, 8.72], [-4.028, -0.775, 8.72], [-2.685, 8.527, 8.72], [-6.713, -3.101, 8.72], [-5.37, 6.201, 8.72], [-8.056, 3.876, 8.72], [-8.056, -1.55, 7.0], [-2.685, 3.101, 7.0], [-7.384, -5.038, 7.0], [-5.37, 0.775, 7.0], [-2.014, -0.388, 7.0], [-8.727, 1.938, 7.0], [-4.699, -2.713, 7.0], [-3.356, 6.589, 7.0], [-6.042, 4.263, 7.0]]}, "structure_after_dft": {"cell_A": [[-2.014, 10.465, 0.0], [-8.056, -6.976, 0.0], [0.0, 0.0, 34.736]], "symbols": ["Se", "In", "Se", "In", "Se", "Se", "In", "Se", "In", "Se", "Se", "In", "Se", "In", "Se", "Se", "In", "Se", "In", "Se", "Se", "In", "Se", "In", "Se", "Se", "In", "Se", "In", "Se", "Se", "In", "Se", "In", "Se", "Te", "Te", "Te", "Te", "Te", "Te", "Te", "Te", "Te", "V", "V", "V", "V", "V", "V", "V", "V", "V", "Te", "Te", "Te", "Te", "Te", "Te", "Te", "Te", "Te", "Te", "Te", "Te", "Te", "Te", "Te", "Te", "Te", "Te", "V", "V", "V", "V", "V", "V", "V", "V", "V", "Te", "Te", "Te", "Te", "Te", "Te", "Te", "Te", "Te"], "positions_A": [[-8.065, 5.296, 27.709], [-8.06, 7.621, 26.476], [-8.066, 7.624, 23.958], [-6.054, 6.464, 22.306], [-8.065, 5.282, 20.979], [-10.075, 8.786, 27.705], [-10.076, 11.113, 26.476], [-10.075, 11.106, 23.958], [-8.061, 9.944, 22.285], [-10.076, 8.786, 20.954], [-6.049, 8.785, 27.71], [-6.043, 11.11, 26.475], [-6.043, 11.106, 23.959], [-4.033, 9.948, 22.275], [-6.056, 8.783, 20.958], [-8.059, 12.27, 27.709], [-8.061, 14.598, 26.483], [-8.062, 14.597, 23.968], [-6.039, 13.436, 22.305], [-8.047, 12.272, 20.979], [-2.019, 8.785, 27.712], [-2.022, 11.108, 26.474], [-2.024, 11.108, 23.959], [-0.008, 9.938, 22.3], [-2.018, 8.78, 20.955], [-4.033, 12.274, 27.711], [-4.035, 14.598, 26.476], [-4.028, 14.601, 23.959], [-2.021, 13.436, 22.285], [-4.028, 12.28, 20.957], [-6.046, 15.764, 27.709], [-6.048, 18.091, 26.476], [-6.047, 18.092, 23.96], [-4.031, 16.927, 22.287], [-6.055, 15.771, 20.985], [-1.342, 6.976, 17.391], [-4.024, 4.634, 17.338], [-0.672, 3.48, 17.391], [-6.726, 2.334, 17.348], [-3.365, 1.149, 17.384], [-0.004, 0.011, 17.391], [-6.037, -1.163, 17.394], [-4.68, 8.135, 17.384], [-7.37, 5.823, 17.349], [-1.983, 5.036, 15.647], [-4.697, 2.675, 15.631], [-1.351, 1.546, 15.646], [-7.393, 0.367, 15.65], [-4.024, -0.79, 15.647], [-2.671, 8.536, 15.646], [-6.724, -3.081, 15.65], [-5.346, 6.223, 15.631], [-8.088, 3.891, 15.634], [-8.052, -1.551, 13.926], [-2.681, 3.097, 13.94], [-7.393, -5.026, 13.937], [-5.376, 0.757, 13.936], [-2.012, -0.391, 13.942], [-8.725, 1.935, 13.94], [-4.7, -2.711, 13.938], [-3.337, 6.59, 13.939], [-6.042, 4.263, 13.95], [-1.343, 6.976, 10.569], [-4.028, 4.651, 10.569], [-0.671, 3.488, 10.569], [-6.713, 2.326, 10.569], [-3.356, 1.163, 10.569], [0.0, 0.0, 10.569], [-6.042, -1.163, 10.569], [-4.699, 8.139, 10.569], [-7.384, 5.814, 10.569], [-2.014, 5.038, 8.867], [-4.699, 2.713, 8.867], [-1.343, 1.55, 8.867], [-7.384, 0.388, 8.867], [-4.028, -0.775, 8.867], [-2.685, 8.527, 8.867], [-6.713, -3.101, 8.867], [-5.37, 6.201, 8.867], [-8.056, 3.876, 8.867], [-8.056, -1.55, 7.134], [-2.685, 3.101, 7.134], [-7.384, -5.038, 7.134], [-5.37, 0.775, 7.134], [-2.014, -0.388, 7.134], [-8.727, 1.938, 7.134], [-4.699, -2.713, 7.134], [-3.356, 6.589, 7.134], [-6.042, 4.263, 7.134]]}}, {"contact_thickness": "2 layers", "contact_strains": [0.0117, 0.0117], "area_A2": 182.65, "weight": 0.463, "values": {"electron_barrier_eV": -0.116, "hole_barrier_eV": 1.654, "work_function_of_slab_underside_eV": 4.87, "vacuum_level_change_on_adding_sheet_eV": -0.901, "rigid_work_of_separation_J_per_m2": 0.268, "spacing_between_outer_planes_A": 3.525}, "largest_force_eV_per_A": 0.068, "structure_from_learned_potential": {"cell_A": [[-4.028, 13.953, 0.0], [-10.07, -10.465, 0.0], [0.0, 0.0, 34.388]], "symbols": ["Se", "In", "Se", "In", "Se", "Se", "In", "Se", "In", "Se", "Se", "In", "Se", "In", "Se", "Se", "In", "Se", "In", "Se", "Se", "In", "Se", "In", "Se", "Se", "In", "Se", "In", "Se", "Se", "In", "Se", "In", "Se", "Se", "In", "Se", "In", "Se", "Se", "In", "Se", "In", "Se", "Se", "In", "Se", "In", "Se", "Se", "In", "Se", "In", "Se", "Se", "In", "Se", "In", "Se", "Se", "In", "Se", "In", "Se", "Te", "Te", "Te", "Te", "Te", "Te", "Te", "Te", "Te", "Te", "Te", "Te", "Te", "Te", "Te", "Te", "V", "V", "V", "V", "V", "V", "V", "V", "V", "V", "V", "V", "V", "V", "V", "V", "Te", "Te", "Te", "Te", "Te", "Te", "Te", "Te", "Te", "Te", "Te", "Te", "Te", "Te", "Te", "Te", "Te", "Te", "Te", "Te", "Te", "Te", "Te", "Te", "Te", "Te", "Te", "Te", "Te", "Te", "Te", "Te", "V", "V", "V", "V", "V", "V", "V", "V", "V", "V", "V", "V", "V", "V", "V", "V", "Te", "Te", "Te", "Te", "Te", "Te", "Te", "Te", "Te", "Te", "Te", "Te", "Te", "Te", "Te", "Te"], "positions_A": [[-19.661, -9.177, 27.385], [-19.663, -6.85, 26.151], [-19.661, -6.852, 23.633], [-17.643, -8.025, 21.971], [-19.654, -9.181, 20.639], [-21.675, -5.689, 27.387], [-21.678, -3.363, 26.15], [-21.68, -3.363, 23.633], [-19.664, -4.539, 21.972], [-21.674, -5.704, 20.646], [-23.69, -2.2, 27.387], [-23.692, 0.124, 26.151], [-23.691, 0.129, 23.632], [-21.688, -1.038, 21.969], [-23.691, -2.204, 20.638], [-17.647, -5.689, 27.386], [-17.649, -3.363, 26.15], [-17.648, -3.361, 23.635], [-15.625, -4.524, 21.975], [-17.631, -5.7, 20.667], [-19.662, -2.201, 27.386], [-19.662, 0.124, 26.151], [-19.666, 0.129, 23.634], [-17.662, -1.034, 21.978], [-19.677, -2.217, 20.666], [-21.676, 1.288, 27.384], [-21.676, 3.614, 26.151], [-21.674, 3.614, 23.632], [-19.67, 2.452, 21.966], [-21.687, 1.283, 20.64], [-15.634, -2.2, 27.386], [-15.635, 0.127, 26.15], [-15.634, 0.134, 23.634], [-13.616, -1.024, 21.975], [-15.64, -2.185, 20.676], [-17.648, 1.288, 27.387], [-17.648, 3.614, 26.15], [-17.646, 3.617, 23.632], [-15.639, 2.456, 21.96], [-17.669, 1.29, 20.652], [-19.661, 4.776, 27.386], [-19.661, 7.101, 26.15], [-19.655, 7.1, 23.633], [-17.644, 5.936, 21.959], [-19.657, 4.773, 20.639], [-11.606, -2.199, 27.385], [-11.608, 0.127, 26.151], [-11.603, 0.132, 23.632], [-9.592, -1.035, 21.963], [-11.606, -2.183, 20.646], [-13.62, 1.288, 27.387], [-13.622, 3.615, 26.15], [-13.62, 3.618, 23.632], [-11.605, 2.447, 21.963], [-13.629, 1.298, 20.643], [-15.634, 4.776, 27.388], [-15.635, 7.101, 26.15], [-15.633, 7.103, 23.632], [-13.623, 5.937, 21.96], [-15.634, 4.778, 20.633], [-17.648, 8.265, 27.387], [-17.65, 10.59, 26.15], [-17.643, 10.595, 23.634], [-15.627, 9.433, 21.965], [-17.634, 8.277, 20.654], [-3.02, 10.452, 17.18], [-5.537, 7.836, 17.143], [-2.017, 6.959, 17.179], [-8.072, 5.244, 17.151], [-4.547, 4.353, 17.168], [-1.01, 3.484, 17.195], [-10.585, 2.624, 17.188], [-7.06, 1.752, 17.186], [-3.524, 0.872, 17.194], [0.002, 0.0, 17.195], [-9.568, -0.874, 17.199], [-6.03, -1.736, 17.188], [-2.499, -2.617, 17.171], [-8.552, -4.357, 17.188], [-5.02, -5.22, 17.153], [-7.556, -7.832, 17.178], [-3.512, 8.42, 15.488], [-6.044, 5.8, 15.474], [-2.516, 4.926, 15.494], [-8.57, 3.187, 15.495], [-5.039, 2.309, 15.496], [-1.509, 1.447, 15.505], [-11.072, 0.576, 15.507], [-7.555, -0.296, 15.51], [-4.023, -1.162, 15.499], [-4.519, 11.917, 15.494], [-10.067, -2.911, 15.507], [-6.549, -3.771, 15.495], [-7.043, 9.305, 15.476], [-9.07, -6.394, 15.498], [-9.577, 6.689, 15.479], [-12.089, 4.069, 15.499], [-11.57, -1.458, 13.816], [-4.02, 6.386, 13.806], [-10.569, -4.943, 13.816], [-6.549, 3.767, 13.808], [-3.019, 2.899, 13.815], [-9.567, -8.431, 13.816], [-9.064, 1.156, 13.818], [-5.54, 0.287, 13.817], [-2.009, -0.581, 13.816], [-12.58, 2.031, 13.816], [-8.055, -2.323, 13.818], [-4.529, -3.19, 13.809], [-5.023, 9.882, 13.807], [-7.052, -5.808, 13.81], [-7.552, 7.266, 13.799], [-10.075, 4.646, 13.81], [-3.021, 10.465, 10.375], [-5.538, 7.848, 10.375], [-2.014, 6.976, 10.375], [-8.056, 5.232, 10.375], [-4.531, 4.36, 10.375], [-1.007, 3.488, 10.375], [-10.573, 2.616, 10.375], [-7.049, 1.744, 10.375], [-3.524, 0.872, 10.375], [0.0, 0.0, 10.375], [-9.566, -0.872, 10.375], [-6.042, -1.744, 10.375], [-2.517, -2.616, 10.375], [-8.559, -4.36, 10.375], [-5.035, -5.232, 10.375], [-7.552, -7.848, 10.375], [-3.524, 8.43, 8.694], [-6.042, 5.814, 8.694], [-2.517, 4.942, 8.694], [-8.559, 3.198, 8.694], [-5.035, 2.326, 8.694], [-1.51, 1.453, 8.694], [-11.076, 0.581, 8.694], [-7.552, -0.291, 8.694], [-4.028, -1.163, 8.694], [-4.531, 11.918, 8.694], [-10.07, -2.907, 8.694], [-6.545, -3.779, 8.694], [-7.049, 9.302, 8.694], [-9.063, -6.395, 8.694], [-9.566, 6.686, 8.694], [-12.084, 4.07, 8.694], [-11.58, -1.453, 7.0], [-4.028, 6.395, 7.0], [-10.573, -4.942, 7.0], [-6.545, 3.779, 7.0], [-3.021, 2.907, 7.0], [-9.566, -8.43, 7.0], [-9.063, 1.163, 7.0], [-5.538, 0.291, 7.0], [-2.014, -0.581, 7.0], [-12.587, 2.035, 7.0], [-8.056, -2.326, 7.0], [-4.531, -3.198, 7.0], [-5.035, 9.883, 7.0], [-7.049, -5.814, 7.0], [-7.552, 7.267, 7.0], [-10.07, 4.651, 7.0]]}, "structure_after_dft": {"cell_A": [[-4.028, 13.953, 0.0], [-10.07, -10.465, 0.0], [0.0, 0.0, 34.388]], "symbols": ["Se", "In", "Se", "In", "Se", "Se", "In", "Se", "In", "Se", "Se", "In", "Se", "In", "Se", "Se", "In", "Se", "In", "Se", "Se", "In", "Se", "In", "Se", "Se", "In", "Se", "In", "Se", "Se", "In", "Se", "In", "Se", "Se", "In", "Se", "In", "Se", "Se", "In", "Se", "In", "Se", "Se", "In", "Se", "In", "Se", "Se", "In", "Se", "In", "Se", "Se", "In", "Se", "In", "Se", "Se", "In", "Se", "In", "Se", "Te", "Te", "Te", "Te", "Te", "Te", "Te", "Te", "Te", "Te", "Te", "Te", "Te", "Te", "Te", "Te", "V", "V", "V", "V", "V", "V", "V", "V", "V", "V", "V", "V", "V", "V", "V", "V", "Te", "Te", "Te", "Te", "Te", "Te", "Te", "Te", "Te", "Te", "Te", "Te", "Te", "Te", "Te", "Te", "Te", "Te", "Te", "Te", "Te", "Te", "Te", "Te", "Te", "Te", "Te", "Te", "Te", "Te", "Te", "Te", "V", "V", "V", "V", "V", "V", "V", "V", "V", "V", "V", "V", "V", "V", "V", "V", "Te", "Te", "Te", "Te", "Te", "Te", "Te", "Te", "Te", "Te", "Te", "Te", "Te", "Te", "Te", "Te"], "positions_A": [[-19.649, -9.175, 27.392], [-19.649, -6.843, 26.167], [-19.651, -6.86, 23.651], [-17.631, -8.014, 21.967], [-19.65, -9.17, 20.638], [-21.664, -5.687, 27.409], [-21.672, -3.363, 26.172], [-21.666, -3.364, 23.657], [-19.649, -4.541, 21.992], [-21.666, -5.707, 20.666], [-23.682, -2.193, 27.408], [-23.69, 0.125, 26.16], [-23.678, 0.138, 23.643], [-21.672, -1.044, 21.973], [-23.683, -2.209, 20.658], [-17.635, -5.683, 27.402], [-17.64, -3.356, 26.168], [-17.64, -3.357, 23.653], [-15.615, -4.51, 21.985], [-17.621, -5.687, 20.662], [-19.657, -2.199, 27.406], [-19.654, 0.122, 26.163], [-19.664, 0.127, 23.646], [-17.654, -1.03, 21.972], [-19.665, -2.222, 20.66], [-21.671, 1.289, 27.388], [-21.662, 3.614, 26.156], [-21.679, 3.617, 23.637], [-19.677, 2.461, 21.98], [-21.677, 1.281, 20.638], [-15.629, -2.192, 27.41], [-15.629, 0.133, 26.171], [-15.639, 0.135, 23.655], [-13.621, -1.015, 21.983], [-15.632, -2.18, 20.661], [-17.647, 1.288, 27.408], [-17.634, 3.614, 26.174], [-17.652, 3.619, 23.66], [-15.645, 2.467, 21.988], [-17.672, 1.303, 20.664], [-19.655, 4.776, 27.4], [-19.647, 7.105, 26.17], [-19.653, 7.108, 23.654], [-17.633, 5.953, 21.996], [-19.638, 4.786, 20.652], [-11.598, -2.188, 27.395], [-11.601, 0.138, 26.16], [-11.596, 0.128, 23.642], [-9.587, -1.031, 21.946], [-11.61, -2.179, 20.647], [-13.613, 1.292, 27.405], [-13.614, 3.623, 26.177], [-13.617, 3.614, 23.663], [-11.603, 2.443, 21.981], [-13.636, 1.311, 20.658], [-15.628, 4.778, 27.421], [-15.628, 7.102, 26.181], [-15.621, 7.11, 23.668], [-13.611, 5.934, 21.992], [-15.629, 4.79, 20.661], [-17.641, 8.274, 27.411], [-17.646, 10.598, 26.171], [-17.639, 10.607, 23.656], [-15.61, 9.447, 21.992], [-17.613, 8.288, 20.675], [-3.003, 10.465, 17.137], [-5.54, 7.832, 16.966], [-1.998, 6.937, 17.131], [-8.067, 5.25, 17.0], [-4.505, 4.298, 17.153], [-1.011, 3.47, 17.207], [-10.597, 2.631, 17.15], [-7.048, 1.752, 17.137], [-3.497, 0.87, 17.206], [0.009, 0.021, 17.209], [-9.554, -0.874, 17.184], [-6.01, -1.72, 17.146], [-2.467, -2.56, 17.156], [-8.548, -4.361, 17.149], [-5.014, -5.222, 17.011], [-7.606, -7.832, 17.169], [-3.387, 8.444, 15.439], [-5.903, 5.616, 15.378], [-2.455, 4.837, 15.436], [-8.624, 3.113, 15.44], [-4.961, 2.231, 15.441], [-1.496, 1.45, 15.452], [-11.042, 0.566, 15.469], [-7.562, -0.282, 15.471], [-3.98, -1.06, 15.443], [-4.473, 12.027, 15.44], [-10.026, -2.896, 15.469], [-6.591, -3.688, 15.444], [-7.003, 9.538, 15.385], [-9.161, -6.414, 15.444], [-9.786, 6.655, 15.387], [-12.177, 4.085, 15.442], [-11.522, -1.448, 13.743], [-3.964, 6.375, 13.76], [-10.571, -4.936, 13.756], [-6.547, 3.691, 13.742], [-3.0, 2.871, 13.738], [-9.59, -8.426, 13.738], [-9.069, 1.131, 13.741], [-5.537, 0.282, 13.748], [-1.988, -0.556, 13.744], [-12.562, 2.042, 13.759], [-8.065, -2.295, 13.744], [-4.546, -3.124, 13.74], [-4.965, 9.924, 13.763], [-7.109, -5.772, 13.749], [-7.546, 7.271, 13.901], [-10.112, 4.621, 13.748], [-3.021, 10.465, 10.41], [-5.538, 7.848, 10.41], [-2.014, 6.976, 10.41], [-8.056, 5.232, 10.41], [-4.531, 4.36, 10.41], [-1.007, 3.488, 10.41], [-10.573, 2.616, 10.41], [-7.049, 1.744, 10.41], [-3.524, 0.872, 10.41], [0.0, 0.0, 10.41], [-9.566, -0.872, 10.41], [-6.042, -1.744, 10.41], [-2.517, -2.616, 10.41], [-8.559, -4.36, 10.41], [-5.035, -5.232, 10.41], [-7.552, -7.848, 10.41], [-3.524, 8.43, 8.735], [-6.042, 5.814, 8.735], [-2.517, 4.942, 8.735], [-8.559, 3.198, 8.735], [-5.035, 2.326, 8.735], [-1.51, 1.453, 8.735], [-11.076, 0.581, 8.735], [-7.552, -0.291, 8.735], [-4.028, -1.163, 8.735], [-4.531, 11.918, 8.735], [-10.07, -2.907, 8.735], [-6.545, -3.779, 8.735], [-7.049, 9.302, 8.735], [-9.063, -6.395, 8.735], [-9.566, 6.686, 8.735], [-12.084, 4.07, 8.735], [-11.58, -1.453, 7.034], [-4.028, 6.395, 7.034], [-10.573, -4.942, 7.034], [-6.545, 3.779, 7.034], [-3.021, 2.907, 7.034], [-9.566, -8.43, 7.034], [-9.063, 1.163, 7.034], [-5.538, 0.291, 7.034], [-2.014, -0.581, 7.034], [-12.587, 2.035, 7.034], [-8.056, -2.326, 7.034], [-4.531, -3.198, 7.034], [-5.035, 9.883, 7.034], [-7.049, -5.814, 7.034], [-7.552, 7.267, 7.034], [-10.07, 4.651, 7.034]]}}], "notes_on_the_results": {"notes": ["in the second cell, the contact's top layer has distorted, by up to 0.25 Å, as in a charge density wave that fits this cell or by the sheet's pull, while the slab's bottom was held flat, so the barriers and the step in the vacuum level include any change that this makes in the contact", "the sheet is polar, so its ionisation energy and affinity are those of the side that faces the contact; on the free sheet's far side the vacuum level differs from that side's by −1.36 eV, in r²SCAN", "in the slab's own method the sheet's conduction edge lies at −0.27 eV from the Fermi level, so with 0.1 eV of smearing electrons enter that band and hold the Fermi level there; the electron barrier uses HSE06's edge with its spin–orbit shift, which lies at +0.13 eV from that one"]}, "run_times": ["starting structure from the learned potential PET-MAD, 2 runs (89 to 161 atoms): 34 to 43 s each on 16 vCPUs (AMD EPYC).", "r²SCAN+rVV10 relaxation in our DFT code (89 atoms): 926 s on 16 vCPUs (AMD EPYC).", "r²SCAN+rVV10 single point in our DFT code, 2 runs (89 to 161 atoms): 240 to 549 s each on 60 vCPUs (AMD EPYC).", "r²SCAN+rVV10 single points on the whole and its two parts in our DFT code (89 atoms): 262 s on 16 vCPUs (AMD EPYC).", "r²SCAN+rVV10 relaxation in our DFT code (161 atoms): 5,531 s on 60 vCPUs (AMD EPYC).", "r²SCAN+rVV10 single points on the whole and its two parts in our DFT code (161 atoms): 431 s on 60 vCPUs (AMD EPYC)."]}